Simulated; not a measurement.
{"formula": "CsMn(PO4)2", "space_group": "C2/m", "property": "refractive index and optical absorption", "method": {"name": "r²SCAN+U by independent particles, moved to HSE06's gap, without excitons, local fields, phonons or spin–orbit coupling", "program": "dft", "known_error": "We have no test on magnets, and in our tests on 54 other crystals with direct gaps over 1.2 eV, it missed the refractive index measured below the gap by 3% on average."}, "notes": ["In a magnet one shift for all transitions is crude, and those within an ion's own shell, which colour many such crystals, are missing.", "HSE06 can hold up moments and open a false gap in a compound that is really a metal, as many with one d electron or a mixed valence are.", "The onsets share the error of HSE06's gap. In our tests on 44 magnetic insulators of 3d metals, HSE06 missed the measured gap, mostly an edge of absorption, by 0.7 eV on average, and was usually too wide.", "The remaining notes are on the crystal's structure and ground state.", "In our tests on oxides, the gap in r²SCAN with a U missed measured ones by 0.5 eV on average, and was about as often too wide as too narrow.", "r²SCAN+U can choose the wrong magnetic order, or give one to a crystal that really has none."], "caution": "Some of these results are doubtful; see the notes after them.", "values": {"refractive_index_at_long_wavelengths": 3.71, "electronic_permittivity": 13.7, "refractive_index_at_589_nm": 1.87, "refractive_index_at_589_nm_by_polarisation": {"at 17° from c": 1.62, "at 23° from a": 1.98, "along b": 2.0}, "birefringence_at_long_wavelengths": 2.946, "birefringence_at_589_nm": 0.382, "abbe_number": null, "onset_of_direct_absorption_at_1_per_μm_eV": 0.29, "onset_above_band_gap_eV": 0.0, "onset_of_direct_absorption_at_10_per_μm_eV": 0.34, "direct_absorption_at_589_nm_per_μm": 3.5, "efficiency_of_an_ideal_solar_cell_0.5_μm_thick_by_direct_absorption_percent": 3.9}, "structure": {"cell": {"a": 8.068, "b": 5.174, "c": 8.709, "beta": 95.31}, "sites": [["Cs", "2a", 0, 0, 0], ["Mn", "2c", 0, 0, 0.5], ["P", "4i", 0.3709, 0, 0.6695], ["O", "4i", 0.2298, 0, 0.5398], ["O", "4i", 0.3231, 0, 0.8324], ["O", "8j", 0.0165, 0.2594, 0.3486]], "relaxed_in": "r²SCAN+U (U = 1.7 eV on Mn)", "starting_structure": "a calculated one from the Alexandria database"}, "ground_state": {"method": "r²SCAN+U", "program": "dft", "energy_above_hull_meV_per_atom": 65, "magnetic_order": "antiferromagnetic", "kind_of_order_is_decided_in_this_method": false}, "notes_on_the_results": {"notes": ["Every transition is moved down by 0.08 eV, which makes the least direct gap 0.29 eV, as in HSE06. That is also its band gap.", "The transition across r²SCAN+U's least direct gap is weak: its Kane energy 2|p|²/m is 0.03 eV, as a mean over polarisations. No transition at that point up to 3.0 eV higher has a mean Kane energy of 1 eV. But absorption is strong just above that gap, so the transition across the least direct gap doesn't describe the edge.", "The polarisations' onsets lie close together: their spread, from where one reaches 1 per μm to where all do, is 0.07 eV.", "Up to 7 eV, the mean ε₂, smoothed by 0.1 eV, has 5 peaks, of which the lowest in energy and the most prominent are 17 at 0.4 eV, 1.4 at 1.6 eV, 2.6 at 3.0 eV and 3.0 at 3.9 eV.", "Light of 589 nm lies above the direct gap, so the index there is the real part of a complex one, which we haven't tested and which can change fast with the wavelength. The mean index rises by 0.3405 from 656 to 486 nm, for an Abbe number of 2.6, which doesn't count, since the crystal absorbs at or near those wavelengths.", "Sunlight (AM1.5G) offers 69.0 mA/cm² above the band gap of 0.29 eV, of which a film 500 nm thick on a mirror, with no reflection at its front, absorbs 59.2. With only the radiative loss of a perfect absorber with that gap, a film's efficiency would be 3.9%.", "Where absorption is strong near so narrow a direct gap, a small error in that gap changes the index greatly, even at long wavelengths. So the index, the permittivity and any birefringence may be far off.", "The remaining notes are on the crystal's structure and ground state.", "By learned potentials' estimate, a mixture with CsMnP₂O₇ (structure by analogy, space group P2_1/c), which is large and not calculated here, lies about 10 meV per atom below the lowest calculated mixture of competing phases. That is too little for an estimate to count, so the energy above the hull may be too low. The estimate rests on a structure that a learned potential relaxed, and DFT didn't.", "The magnetic order is undecided, since the lowest states are too close to rank with confidence."]}, "run_times": {"this_property": ["HSE06 single point with band energies, 3 runs (24 atoms, 30 k-points, bands at 7 k-points, spin-polarised): 28 to 75 s each on 16 vCPUs, summing to 2.6 min.", "PBEsol+U single point, 6 runs (24 atoms, 9 k-points, spin-polarised): 7 to 13 s each on 4 vCPUs (Intel Xeon), summing to 54 s.", "PBEsol+U search for the lowest filling of the orbitals (24 atoms, 9 k-points, spin-polarised, light settings): 32 s on 4 vCPUs (Intel Xeon).", "r²SCAN+U single point with independent-particle optics, 2 runs (24 atoms, 240 k-points, spin-polarised): 55 s (1 k-point for the optics, 38 empty bands) and 31 min (86 empty bands, k·p interpolation between the k-points) on 16 vCPUs (Intel Xeon).", "Together these used 9.3 vCPU-hours."]}}